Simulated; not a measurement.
{"formula": "Mg4CdS5", "space_group": "P3m1", "property": "Raman spectrum", "method": {"name": "harmonic modes at Γ, from force constants, Born charges and Raman tensors by perturbation theory in r²SCAN, with Placzek's formula for a powder's areas at 532 nm and 300 K, off resonance", "program": "The DFT code, with our own scripts for the modes, their symmetries and their areas", "known_error": "In our tests on 40 insulators, half of 110 measured Raman lines were met within 1.4%, and nine in ten within 7%; the line of largest area was the one that is measured strongest in 8 of 10 crystals (whose spectra we took from memory), and no efficiency was set against a measured one."}, "notes": ["Strongest means of largest area. Widths aren't calculated, and a narrow line may stand taller.", "Only a few kinds of bond are examined in naming a mode's motion, so it may also stretch others.", "Stability away from Γ wasn't calculated.", "The remaining notes are on the crystal's structure and ground state.", "The gap in r²SCAN is typically 20 to 30% too narrow, by our tests."], "caution": "Some of these results are doubtful; see the notes after them.", "values": {"lines_allowed_by_symmetry": 38, "strongest_line_cm-1": 63, "strongest_line_percent_of_area": 34, "strongest_line_efficiency_1e-9_per_cm_per_sr": 38, "total_efficiency_1e-9_per_cm_per_sr": 110, "lines": [{"frequency_cm-1": 26, "symmetry": "E", "area_percent_of_strongest": null, "kinetic_energy_and_motion": "Cd 44%, S 37%, Mg 19%"}, {"frequency_cm-1": 26, "symmetry": "E", "area_percent_of_strongest": null, "kinetic_energy_and_motion": "S 44%, Cd 29%, Mg 27%"}, {"frequency_cm-1": 42, "symmetry": "E", "area_percent_of_strongest": null, "kinetic_energy_and_motion": "S 41%, Cd 33%, Mg 26%"}, {"frequency_cm-1": 55, "symmetry": "E", "area_percent_of_strongest": 15, "kinetic_energy_and_motion": "S 55%, Mg 42%"}, {"frequency_cm-1": 60, "symmetry": "A1", "area_percent_of_strongest": "<1", "kinetic_energy_and_motion": "S 45%, Mg 29%, Cd 27%"}, {"frequency_cm-1": 61, "symmetry": "A1", "area_percent_of_strongest": 25, "kinetic_energy_and_motion": "S 40%, Cd 37%, Mg 23%"}, {"frequency_cm-1": 63, "symmetry": "E", "area_percent_of_strongest": 100, "kinetic_energy_and_motion": "S 47%, Mg 35%, Cd 17%"}, {"frequency_cm-1": 68, "symmetry": "E", "area_percent_of_strongest": 6, "kinetic_energy_and_motion": "S 55%, Mg 42%"}, {"frequency_cm-1": 79, "symmetry": "E", "area_percent_of_strongest": 8, "kinetic_energy_and_motion": "S 55%, Mg 44%"}, {"frequency_cm-1": 87, "symmetry": "E", "area_percent_of_strongest": 1, "kinetic_energy_and_motion": "S 55%, Mg 44%"}, {"frequency_cm-1": 92, "symmetry": "E", "area_percent_of_strongest": 1, "kinetic_energy_and_motion": "S 55%, Mg 45%"}, {"frequency_cm-1": 106, "symmetry": "A1", "area_percent_of_strongest": "<1", "kinetic_energy_and_motion": "Cd 38%, S 38%, Mg 24%"}, {"frequency_cm-1": 133, "symmetry": "A1", "area_percent_of_strongest": "<1", "kinetic_energy_and_motion": "S 54%, Mg 40%"}, {"frequency_cm-1": 172, "symmetry": "A1", "area_percent_of_strongest": 10, "kinetic_energy_and_motion": "S 51%, Mg 39%"}, {"frequency_cm-1": 186, "symmetry": "A1", "area_percent_of_strongest": "<1", "kinetic_energy_and_motion": "S 45%, Mg 35%, Cd 20%"}, {"frequency_cm-1": 206, "symmetry": "A1", "area_percent_of_strongest": "<1", "kinetic_energy_and_motion": "S 51%, Mg 38%"}, {"frequency_cm-1": 236, "symmetry": "A1", "area_percent_of_strongest": 10, "kinetic_energy_and_motion": "S 56%, Mg 40%"}, {"frequency_cm-1": 249, "symmetry": "E", "area_percent_of_strongest": "<1", "kinetic_energy_and_motion": "S 81%, Cd 19%; stretches Cd–S"}, {"frequency_cm-1": 250, "symmetry": "E", "area_percent_of_strongest": 26, "kinetic_energy_and_motion": "S 81%, Cd 19%; stretches Cd–S"}, {"frequency_cm-1": 260, "symmetry": "A1", "area_percent_of_strongest": "<1", "kinetic_energy_and_motion": "S 62%, Mg 36%"}, {"frequency_cm-1": 287, "symmetry": "A1", "area_percent_of_strongest": 27, "kinetic_energy_and_motion": "S 87%; stretches Cd–S"}, {"frequency_cm-1": 297, "symmetry": "A1", "area_percent_of_strongest": 4, "kinetic_energy_and_motion": "S 89%; stretches Cd–S"}, {"frequency_cm-1": 326, "symmetry": "A1", "area_percent_of_strongest": 4, "kinetic_energy_and_motion": "Mg 55%, S 45%; stretches Mg–S"}, {"frequency_cm-1": 328, "symmetry": "E", "area_percent_of_strongest": 12, "kinetic_energy_and_motion": "Mg 55%, S 45%; stretches Mg–S"}, {"frequency_cm-1": 328, "symmetry": "E", "area_percent_of_strongest": "<1", "kinetic_energy_and_motion": "Mg 56%, S 44%; stretches Mg–S"}, {"frequency_cm-1": 329, "symmetry": "E", "area_percent_of_strongest": 2, "kinetic_energy_and_motion": "Mg 56%, S 44%; stretches Mg–S"}, {"frequency_cm-1": 331, "symmetry": "E", "area_percent_of_strongest": 1, "kinetic_energy_and_motion": "Mg 56%, S 44%; stretches Mg–S"}, {"frequency_cm-1": 332, "symmetry": "E", "area_percent_of_strongest": 1, "kinetic_energy_and_motion": "Mg 57%, S 43%; stretches Mg–S"}, {"frequency_cm-1": 333, "symmetry": "E", "area_percent_of_strongest": 10, "kinetic_energy_and_motion": "Mg 57%, S 43%; stretches Mg–S"}, {"frequency_cm-1": 335, "symmetry": "E", "area_percent_of_strongest": 2, "kinetic_energy_and_motion": "Mg 57%, S 43%; stretches Mg–S"}, {"frequency_cm-1": 335, "symmetry": "E", "area_percent_of_strongest": 4, "kinetic_energy_and_motion": "Mg 56%, S 44%; stretches Mg–S"}, {"frequency_cm-1": 343, "symmetry": "A1", "area_percent_of_strongest": 2, "kinetic_energy_and_motion": "Mg 61%, S 39%; stretches Mg–S"}, {"frequency_cm-1": 359, "symmetry": "A1", "area_percent_of_strongest": 2, "kinetic_energy_and_motion": "Mg 59%, S 41%; stretches Mg–S"}, {"frequency_cm-1": 378, "symmetry": "A1", "area_percent_of_strongest": "<1", "kinetic_energy_and_motion": "Mg 57%, S 42%; stretches Mg–S"}, {"frequency_cm-1": 393, "symmetry": "A1", "area_percent_of_strongest": 2, "kinetic_energy_and_motion": "Mg 57%, S 43%; stretches Mg–S"}, {"frequency_cm-1": 396, "symmetry": "A1", "area_percent_of_strongest": 6, "kinetic_energy_and_motion": "Mg 56%, S 43%; stretches Mg–S"}, {"frequency_cm-1": 409, "symmetry": "A1", "area_percent_of_strongest": 3, "kinetic_energy_and_motion": "Mg 57%, S 43%; stretches Mg–S"}, {"frequency_cm-1": 416, "symmetry": "A1", "area_percent_of_strongest": 1, "kinetic_energy_and_motion": "Mg 57%, S 43%; stretches Mg–S"}], "optical_modes_by_where_symmetry_allows_them": {"Raman and infrared": "19A1 + 19E"}, "mean_electronic_permittivity": 4.05}, "structure": {"cell": {"a": 4.055, "c": 32.621}, "sites": [["Mg", "1a", 0, 0, 0], ["Mg", "1a", 0, 0, 0.1967], ["Mg", "1a", 0, 0, 0.3936], ["Mg", "1a", 0, 0, 0.5905], ["Mg", "1a", 0, 0, 0.7954], ["Mg", "1b", "1/3", "2/3", 0.0983], ["Mg", "1b", "1/3", "2/3", 0.2952], ["Mg", "1b", "1/3", "2/3", 0.4921], ["Cd", "1b", "1/3", "2/3", 0.6916], ["Cd", "1b", "1/3", "2/3", 0.8963], ["S", "1a", 0, 0, 0.1215], ["S", "1a", 0, 0, 0.3184], ["S", "1a", 0, 0, 0.5153], ["S", "1a", 0, 0, 0.72], ["S", "1a", 0, 0, 0.9246], ["S", "1b", "1/3", "2/3", 0.023], ["S", "1b", "1/3", "2/3", 0.2199], ["S", "1b", "1/3", "2/3", 0.4168], ["S", "1b", "1/3", "2/3", 0.6134], ["S", "1b", "1/3", "2/3", 0.8181]], "relaxed_in": "r²SCAN", "starting_structure": "a calculated one from the Alexandria database"}, "ground_state": {"method": "r²SCAN", "program": "dft", "energy_above_hull_meV_per_atom": 21, "magnetic_order": "none"}, "notes_on_the_results": {"notes": ["Its lines under 50 cm⁻¹ aren't counted among the strongest, in the shares or in the efficiencies. They lie close to the laser's own line, and their areas go nearly as the inverse square of an unsure frequency. As calculated, and in percent of the strongest line above 50 cm⁻¹, those areas are 18 at 26, 26 at 26 and 3 at 42 cm⁻¹.", "A spectrum might not resolve the strongest and the line at 61.2 cm⁻¹. As one line, they would have an efficiency of 47.5 × 10⁻⁹ per cm and steradian, but only vibrations that symmetry makes equal count as one line here.", "For the three strongest lines above 50 cm⁻¹, the sites with at least 15% of the kinetic energy are: S10 (45%) and Mg5 (35%) in the E line at 63 cm⁻¹; S9 (35%) and S10 (22%) in the A1 line at 287 cm⁻¹; S5 (46%) and S4 (35%) in the E line at 250 cm⁻¹. An element's sites are numbered in the structure's order.", "With a least direct gap of only 2.70 eV in r²SCAN, the Raman strengths are rough, and in our test a gap of 1.2 eV gave ZnO the wrong strongest line. They grow fast as a gap narrows, so any error in the gap shows in them, and a laser of 2.33 eV that is near the real gap, or above it, gives other strengths, by resonance.", "Polar modes are given at their transverse frequencies, with only the Raman area that is scattered within about 15 cm⁻¹ of those. Their longitudinal and oblique waves scatter at other frequencies, up to 423 cm⁻¹, and are left out of the lines, the total and the shares."]}, "run_times": {"this_property": ["r²SCAN DFPT Γ-point phonons, permittivity and Born charges with their ground state (20 atoms, 49 k-points, further k-points of its own for the field's response): 2.1 min on 16 vCPUs (AMD EPYC).", "r²SCAN DFPT Raman tensors and χ⁽²⁾ with their ground state (20 atoms, 36 k-points, 64-point k-mesh for the density and further k-points of its own for the field's response): 4.5 min on 16 vCPUs (AMD EPYC).", "Together these used 1.8 vCPU-hours."]}}